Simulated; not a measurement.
{"formula": "Li3YI6", "space_group": "C2", "property": "spin–orbit splittings at the band edges", "method": {"name": "r²SCAN with spin–orbit coupling", "program": "dft", "known_error": "In our tests on 11 semiconductors with no atom heavier than tellurium, r²SCAN's split-off energies were typically 5% under the measured ones (in Carrier and Wei, arXiv:cond-mat/0403409), while its gaps are usually too narrow, and its spin splittings have had only one test against measurement (Sakano et al., arXiv:1205.3005)."}, "notes": ["The bands, and so the gap, were made self-consistent with spin–orbit coupling, with no atom moved.", "Coordinates of k are in the reciprocal axes of the conventional cell.", "The remaining notes are on the crystal's structure and ground state.", "The gap of a halide in r²SCAN+rVV10 is typically 25 to 35% too narrow, by our tests.", "With spin–orbit coupling a gap in r²SCAN+rVV10 is usually too narrow, so it needn't be nearer the real one than the gap without."], "values": {"r²SCAN_gap_without_the_coupling_eV": 3.49, "r²SCAN_gap_with_the_coupling_eV": 3.15, "valence_top_at": "Γ", "conduction_bottom_at": "zone-boundary point k = (0, 1, 0)", "valence_spin_splitting_meV": 0, "valence_spin_splitting_coefficient_α_eV_Å": "under 0.05", "conduction_spin_splitting_meV": 0, "conduction_spin_splitting_coefficient_α_eV_Å": "under 0.05"}, "structure": {"cell": {"a": 7.382, "b": 12.784, "c": 7.378, "beta": 109.32}, "sites": [["Li", "2a", 0, 0, 0], ["Li", "2a", 0, 0.3427, 0], ["Li", "2b", 0, 0.5134, 0.5], ["Y", "2a", 0, 0.6699, 0], ["I", "4c", 0.2446, 0.5015, 0.254], ["I", "4c", 0.2447, 0.166, 0.2462], ["I", "4c", 0.2513, 0.8383, 0.2441]], "relaxed_in": "r²SCAN+rVV10", "starting_structure": "a calculated one, made by putting other elements into a structure from the Materials Project or the Crystallography Open Database and relaxing it with the learned potential PET-OMat"}, "ground_state": {"method": "r²SCAN+rVV10", "program": "dft", "energy_above_hull_meV_per_atom": 2, "magnetic_order": "none"}, "notes_on_the_results": {"notes": ["Without the coupling, the valence edge at Γ has three levels within 13 meV. With it, the second pair of levels there lies 5.6 meV lower than the first, and the third 484 meV lower. The closest fit to one threefold level has a split-off energy of 481 meV. That doesn't count as a value, since without the coupling another level lies 314 meV lower, and the coupling here may be strong enough to mingle the two.", "Without the coupling, the conduction edge isn't a threefold level that lies clear of the other bands, so it gets no split-off energy.", "Spins at the valence edge: the band's two branches lie within 1 meV of each other. Near Γ they have no splitting that is linear in k, or one with a coefficient under 0.05 eV Å. The fit gives about 0.039, which is too small to be resolved here.", "Spins at the conduction edge: the band's two branches lie within 1 meV of each other. Near the zone-boundary point k = (0, 1, 0) they have no splitting that is linear in k, or one with a coefficient under 0.05 eV Å. The fit gives about 0.007, which is too small to be resolved here."]}, "run_times": {"this_property": ["r²SCAN single point, 2 runs (10 atoms): 8 s (3×3×3 k-mesh) and 24 s (5×5×5 k-mesh) on 4 vCPUs.", "r²SCAN single point with band energies (10 atoms, 3×3×3 k-mesh, bands at 84 k-points): 18 s on 16 vCPUs (Intel Xeon).", "r²SCAN single point with band energies (10 atoms, 3×3×3 k-mesh, bands at 32 k-points): 19 s on 4 vCPUs (AMD EPYC).", "r²SCAN+SOC single point with band energies (10 atoms, 3×3×3 k-mesh, with a search for the band edges over many further k-points): 53 s on 16 vCPUs (Intel Xeon).", "Together these used 22 vCPU-minutes."]}}